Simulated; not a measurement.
{"formula": "NiV2O4(SeO3)2", "space_group": "P-1", "property": "altermagnetism and spin splitting", "method": {"name": "r²SCAN+U (U = 2.4 eV on Ni and 1 eV on V)", "program": "dft", "known_error": "Its classing of a given order agreed with a second analysis for all 137 antiferromagnets in our tests, so it is as sure as the calculated order and structure."}, "notes": ["The remaining notes are on the crystal's structure and ground state.", "In our tests on oxides of divalent Mn or Ni, the gap in r²SCAN with a U was mostly too narrow, by up to 1.8 eV.", "r²SCAN+U can choose the wrong magnetic order, or give one to a crystal that really has none."], "values": {"is_altermagnet": false, "largest_spin_moment_within_a_sphere_μB": 1.7}, "structure": {"cell": {"a": 4.874, "b": 6.298, "c": 6.561, "alpha": 80.39, "beta": 68.73, "gamma": 73.39}, "sites": [["Ni", "1a", 0, 0, 0], ["V", "2i", 0.2878, 0.1129, 0.3653], ["Se", "2i", 0.4057, 0.6208, 0.2468], ["O", "2i", 0.169, 0.8191, 0.4408], ["O", "2i", 0.2208, 0.1429, 0.135], ["O", "2i", 0.2177, 0.6774, 0.0697], ["O", "2i", 0.2942, 0.3933, 0.4084], ["O", "2i", 0.3357, 0.0163, 0.702]], "relaxed_in": "r²SCAN+U (U = 2.4 eV on Ni and 1 eV on V)", "starting_structure": "a calculated one from the Open Quantum Materials Database"}, "ground_state": {"method": "r²SCAN+U", "program": "dft", "energy_above_hull_meV_per_atom": 0, "magnetic_order": "antiferromagnetic"}, "notes_on_the_results": {"notes": ["In the calculated order, spins are parallel out to 4.87 Å, and opposed in all of the Ni–Ni pairs at 6.30 Å and in all at 6.56 Å. The real crystal's pattern can be another.", "It isn't an altermagnet, since a translation takes one spin's atoms to the other's, which makes the two spins' bands the same at every k-point. None of the orders that were searched is one."]}}